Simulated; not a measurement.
{"formula": "Al2(CN2)3", "space_group": "R-3c", "property": "point defect", "of": {"defect": "Be on Al's site"}, "method": {"name": "HSE06 supercell at one k-point, with the atoms held where r²SCAN left them after a search in PBEsol, and corrected for its size", "program": "VASP 6.6.1, with our DFT code for the band gap and the permittivities, and pydefect 0.10.1 for the correction", "known_error": "Only two deep acceptors' levels were checked, which were 0.06 and 0.13 eV deeper than measured; it binds localised holes less deeply than our study in r²SCAN, by up to 2 eV in the widest gaps."}, "notes": ["Charges from +1 to −1 were calculated, in a supercell of 88 atoms whose images lie 10.9 Å apart. There, at one mean-value k-point, away from Γ, VASP relaxed twelve defect structures with PBEsol, and then, with r²SCAN, the best at each charge that the defect held. A relaxation stops, often at its first step in the second functional, once it is predicted to gain under 4 meV more in the first or 8 meV in the second, and that gain is counted. One that runs out of steps may have up to 50 meV left. The size correction (after Kumagai and Oba) uses a static permittivity of 5.9 to 14.1 by axis.", "Only the nearest neighbours are listed, so longer bonds may be left out.", "The remaining notes are on the crystal's structure and ground state.", "The gap in r²SCAN is typically 20 to 30% too narrow, by our tests."], "caution": "Some of these results are doubtful; see the notes after them.", "values": {"host_band_gap_eV": 4.17, "stable_charges": [0, -1], "further_charges_may_be_stable": true, "transition_levels": [{"charges": "0/-1", "above_valence_band_eV": 0.86, "below_conduction_band_eV": 3.32}]}, "structure": {"cell": {"a": 5.429, "c": 27.472}, "sites": [["Al", "12c", 0, 0, 0.1652], ["C", "18e", 0.3137, 0, 0.25], ["N", "36f", 0.001, 0.3874, 0.54]], "relaxed_in": "r²SCAN", "starting_structure": "a calculated one from the Alexandria database"}, "ground_state": {"method": "r²SCAN", "program": "our DFT code", "energy_above_hull_meV_per_atom": 70, "magnetic_order": "none"}, "notes_on_the_results": {"notes": ["VASP then ran HSE06 on two of the defect's structures and on the perfect cell, with the atoms held. Those are the states that were stable in r²SCAN or might become so, and the hybrid hasn't tested any other charge. The valence-band top is the perfect cell's highest level, moved by r²SCAN's step from its k-point to the true top, and the gap of 4.2 eV is HSE06's by our DFT code.", "As the Fermi level rises through the gap, the defect's charge goes from 0 to −1. (0/−1) lies 0.86 eV above the valence-band top and 3.32 eV below the conduction-band bottom. No positive state was found to be stable in the gap (but no starting structure put a second hole into the first one's distortion).", "Counting from the valence-band top, the study from r²SCAN's energies, in the same gap, has (0/−1) at 1.43 eV. That study's energy at a charge of 0 isn't plain r²SCAN's, whose self-interaction tends to spread a carrier. The trapped hole's energy is taken from its orbital, as calculated in the same structure without that carrier.", "At a charge of −1, it has 4 N at 1.74 to 2.08 Å, where Al had 6 N at 1.98 to 2.04 Å (of which 2 N are now 2.42 to 2.64 Å away), and lies 0.4 Å off the site. At a charge of 0, with one unpaired electron and 59% of the atoms' spin on two N, it has 4 N at 1.71 to 1.89 Å, where Al had 6 N at 1.98 to 2.04 Å (of which 2 N are now 2.64 to 2.89 Å away), and lies 0.5 Å off the site.", "With self-interaction taken out, the study in r²SCAN traps a hole 1.43 eV from the valence-band top, at a charge of 0. Methods can differ by half an eV or more on such a carrier, even on one structure.", "HSE06 often makes so wide a gap too narrow, by a few tenths of an eV or, in the widest, by over 2 eV, so levels may lie further from one edge or both than is given, and one just inside the true gap may be missed."]}, "run_times": {"this_property": ["Our DFT code, r²SCAN single point (22 atoms, 49 k-points): 4 s on 4 vCPUs (AMD EPYC 9R45).", "Our DFT code, HSE06 single point with band energies (22 atoms, 25 k-points, bands at 2 k-points): 28 s on 16 vCPUs (AMD EPYC).", "Our DFT code, r²SCAN single point with band energies (22 atoms, 108 k-points, bands at 4 k-points): 8 s on 4 vCPUs (AMD EPYC).", "Our DFT code, r²SCAN DFPT Γ-point phonons, permittivity and Born charges with their ground state (22 atoms, 49 k-points, further k-points of its own for the field's response): 25 s on 16 vCPUs (AMD EPYC).", "pydefect, finite-size charge corrections, 25 runs: 2 to 3 s each on 4 vCPUs (AMD EPYC), summing to 61 s.", "Its runs, timed or not, include those on the perfect crystal, and the semilocal search for the defect's structures."]}}